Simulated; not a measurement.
{"formula": "Pb3Se2At2", "space_group": "C2/m", "property": "relaxed structure and formation energy", "method": {"name": "r²SCAN+rVV10", "program": "dft", "known_error": "On compounds with a large volume per atom in our tests, it missed measured formation enthalpies by 0.06 eV per atom and volumes by 1.7% on average."}, "notes": ["A learned potential took the relaxation's first steps, and DFT finished it. No distortion of lower symmetry was looked for, except any that an order of spins or orbitals brings, so the crystal may be unstable against one.", "The values with spin–orbit coupling rest on a further run, with no atom moved. All the others leave it out. In our tests on four compounds of Pb, formation energies lay 0.12 eV per atom below measured enthalpies on average without the coupling, and 0.03 below with it.", "The hull is built from a list of measured and predicted phases of these elements, in the same method. Most of those were relaxed by a learned potential and then loosely by DFT, which in a few left the potential's cell as it was.", "A label such as Pb1 counts that element's sites, in the structure's order.", "Our list of phases has no other structure of this formula, so none was compared.", "Nearly all the compounds of At from which the hull is built are copies of like elements' compounds, so a missing competing phase is likelier than usual.", "Spin–orbit coupling, left out unless a result names it, is strong in At. In our r²SCAN tests it raised four astatides' formation energies by 0.2 eV per At atom, lowered KAtF₄'s by as much, and narrowed the astatides' gaps by up to 0.9 eV.", "Astatine has no stable isotope, so this crystal is radioactive.", "Its two gaps alone don't show whether spin–orbit coupling has inverted the bands.", "Without spin–orbit coupling, the gap in r²SCAN+rVV10 of a compound of Pb, Bi or Po can be far wider than the real one, as it is in PbTe and Bi₂Te₃.", "With spin–orbit coupling a gap in r²SCAN+rVV10 is usually too narrow, unless the bands are inverted, so it needn't be nearer the real one than the gap without."], "values": {"formation_energy_eV_per_atom": -0.595, "energy_above_hull_meV_per_atom": 32, "band_gap_eV": 1.33, "gap_is_direct": true, "least_direct_gap_eV": 1.33, "density_g_per_cm3": 7.76, "volume_Å3_per_atom": 36.69, "magnetic_order": "none", "formation_energy_with_spin_orbit_eV_per_atom": -0.467, "band_gap_with_spin_orbit_eV": 0.59, "least_direct_gap_with_spin_orbit_eV": 0.65, "dimensions_of_bonding": 3, "is_polar": false, "nearest_neighbours_Å": {"Pb–Se": 2.9, "Pb–At": 3.29}, "neighbours": {"Pb1": "4 Se at 3.06 Å and 2 At at 3.29 Å [PbSe₄At₂ octahedron]", "Pb2": "3 Se (1 at 2.90 and 2 at 3.02 Å) and 3 At (2 at 3.39 and 1 at 3.56 Å) [PbSe₃At₃ octahedron, angles 80 to 94°]", "Se": "5 Pb (1 at 2.90, 2 at 3.02 and 2 at 3.06 Å)", "At": "4 Pb (1 at 3.29, 2 at 3.39 and 1 at 3.56 Å)"}, "lowest_mixture_of_other_formulas": [{"formula": "PbSe", "space_group": "Fm-3m", "share_of_atoms": 0.571, "formation_energy_eV_per_atom": -0.669, "structure_is_from": "the Materials Project"}, {"formula": "PbAt2", "space_group": "P6_3mc", "share_of_atoms": 0.429, "formation_energy_eV_per_atom": -0.57, "structure_is_by_analogy": true}], "energy_above_that_mixture_meV_per_atom": 32}, "structure": {"cell": {"a": 14.477, "b": 4.379, "c": 8.19, "beta": 98.39}, "sites": [["Pb", "2a", 0, 0, 0], ["Pb", "4i", 0.2452, 0, 0.781], ["Se", "4i", 0.3691, 0, 0.0926], ["At", "4i", 0.113, 0, 0.3793]], "relaxed_in": "r²SCAN+rVV10", "before_relaxation": {"source": "a guess, made by putting other elements into another crystal's structure, with its cell estimated from like compounds, by learned potentials and a fit to DFT's volumes", "space_group": "C2/m", "cell": {"a": 14.663, "b": 4.413, "c": 8.506, "beta": 98.01}, "sites": [["Pb", "2a", 0, 0, 0], ["Pb", "4i", 0.24, 0, 0.7837], ["Se", "4i", 0.3653, 0, 0.0749], ["At", "4i", 0.114, 0, 0.3682]]}}, "notes_on_the_results": {"notes": ["Through its 4 Se, Pb1 shares edges with 4 Pb, and corners with 8 Pb (Pb–Se–Pb 96 to 174°). Through its 3 Se, Pb2 shares edges with 3 Pb, and corners with 6 Pb (Pb–Se–Pb 93 to 174°). That count leaves out At.", "The formation energy is relative to fcc Pb, trigonal Se and solid At₂ (a calculated form, as the solid has never been made).", "The relaxed crystal is itself among the listed phases, one built by analogy with a form of Pb₃Se₂I₂.", "No moments survive from a start with parallel spins.", "The band gap is direct, at a point near k = (0.79, 0, 0.12). Here k is in the reciprocal axes of the conventional cell."]}, "run_times": {"relaxation_and_ground_state": ["The learned potential PET-MAD, first guess at the structure, which DFT may not use (7 atoms): 11 s on 4 vCPUs (AMD EPYC).", "r²SCAN+rVV10 single point, 2 runs (7 atoms): 25 s (24 k-points) and 83 s (36 k-points, spin-polarised) on 4 vCPUs (Intel Xeon).", "r²SCAN+rVV10 relaxation (7 atoms, 36 k-points, 21 steps): 7.0 min on 4 vCPUs (Intel Xeon).", "r²SCAN+rVV10 relaxation (7 atoms, 162 k-points, 13 steps): 2.5 min on 16 vCPUs (Intel Xeon).", "r²SCAN+rVV10 single point with band energies (7 atoms, 48 k-points, bands at 86 k-points): 17 s on 16 vCPUs (Intel Xeon).", "r²SCAN+rVV10 single point with band energies, 2 runs (7 atoms, 48 k-points): 39 s (bands at 38 k-points) and 44 s (bands at 44 k-points) on 4 vCPUs (Intel Xeon).", "r²SCAN+rVV10+SOC single point with band energies, 2 runs (7 atoms, 24 k-points): 52 s (bands at 12 k-points) and 4.1 min (with a search for the band edges over many further k-points) on 16 vCPUs (Intel Xeon).", "Together these used 2.7 vCPU-hours."]}}